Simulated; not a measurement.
{"formula": "La6Ge2PS3", "space_group": "C2/m", "property": "relaxed structure and formation energy", "method": {"name": "r²SCAN+rVV10", "program": "dft"}, "notes": ["A learned potential took the relaxation's first steps, and DFT finished it. No distortion of lower symmetry was looked for, except any that an order of spins or orbitals brings, so the crystal may be unstable against one.", "The hull is built from a list of measured and predicted phases of these elements, in the same method. Most of those were relaxed by a learned potential and then loosely by DFT, which in a few left the potential's cell as it was.", "The states at the Fermi level are averaged over about 0.1 eV.", "A label such as La1 counts that element's sites, in the structure's order.", "Our list of phases has no other structure of this formula, so none was compared."], "structure": {"cell": {"a": 18.607, "b": 4.292, "c": 8.521, "beta": 102.71}, "sites": [["La", "4i", 0.1654, 0, 0.0826], ["La", "4i", 0.1665, 0, 0.5828], ["La", "4i", 0.4993, 0, 0.754], ["Ge", "4i", 0.3345, 0, 0.6694], ["P", "2a", 0, 0, 0], ["S", "2c", 0, 0, 0.5], ["S", "4i", 0.3341, 0, 0.1664]], "relaxed_in": "r²SCAN+rVV10", "before_relaxation": {"source": "a calculated one from the Alexandria database", "space_group": "C2/m", "cell": {"a": 18.624, "b": 4.3, "c": 8.537, "beta": 102.74}, "sites": [["La", "4i", 0.1652, 0, 0.0815], ["La", "4i", 0.1659, 0, 0.5836], ["La", "4i", 0.4998, 0, 0.7546], ["Ge", "4i", 0.3343, 0, 0.669], ["P", "2a", 0, 0, 0], ["S", "2c", 0, 0, 0.5], ["S", "4i", 0.334, 0, 0.1663]]}}, "values": {"formation_energy_eV_per_atom": -1.89, "energy_above_hull_meV_per_atom": 17, "cohesive_energy_eV_per_atom": 5.75, "band_gap_eV": 0.0, "states_at_fermi_level_per_eV_per_atom": 0.22, "unenhanced_sommerfeld_coefficient_mJ_per_K2_per_mol_of_atoms": 0.51, "density_g_per_cm3": 5.53, "volume_Å3_per_atom": 27.66, "magnetic_order": "none", "dimensions_of_bonding": 3, "is_polar": false, "nearest_neighbours_Å": {"La–Ge": 2.99, "La–P": 3.0, "La–S": 3.02}, "neighbours": {"La1": "1 P at 3.00 Å, 2 Ge at 3.01 Å and 3 S (2 at 3.02 and 1 at 3.06 Å) [LaPS₃, with angles of 90, 91 and 180°]", "La2": "3 S (1 at 3.02 and 2 at 3.03 Å) and 3 Ge (2 at 3.03 and 1 at 3.05 Å)", "La3": "1 Ge at 2.99 Å, 2 P at 3.00 Å and 3 S (1 at 3.02 and 2 at 3.05 Å)", "Ge": "6 La at 2.99 to 3.05 Å [octahedron]", "P": "6 La at 3.00 Å [PLa₆ octahedron]", "S1 and S2": "6 La at 3.02 to 3.06 Å [SLa₆ octahedron]"}, "lowest_mixture_of_other_formulas": [{"formula": "La2GeS", "space_group": "I4_1/amd", "share_of_atoms": 0.5, "formation_energy_eV_per_atom": -1.758, "structure_is_from": "Alexandria"}, {"formula": "La3GeS2", "space_group": "Immm", "share_of_atoms": 0.25, "formation_energy_eV_per_atom": -2.019, "structure_is_by_analogy": true}, {"formula": "La3P2S", "space_group": "Immm", "share_of_atoms": 0.25, "formation_energy_eV_per_atom": -2.094, "structure_is_from": "Alexandria"}], "energy_above_that_mixture_meV_per_atom": 17}, "notes_on_the_results": {"notes": ["Through its 1 P and 3 S, La1 shares edges with 5 La, and corners with 10 La (La–P/S–La 89 to 180°). Through its 3 S, La2 shares edges with 3 La, and corners with 9 La (La–S–La 90 to 180°). Through its 2 P and 3 S, La3 shares edges with 8 La, and corners with 9 La (La–P/S–La 89 to 180°). That count leaves out Ge.", "The formation energy is relative to double hcp La, diamond Ge, black P (measured enthalpies usually start from red P or else from white P, which lies higher) and orthorhombic S₈.", "No lower state came from starting with parallel spins."], "on_the_method": {"known_error": "On compounds with a large volume per atom in our tests, it missed measured formation enthalpies by 0.06 eV per atom and volumes by 1.7% on average. Its competing phases and elements may have used any of our builds. Put on one zero, their energies agreed within 0.13 meV per atom in nine of ten, but about one magnetic run in fifty ended in another state."}}, "run_times": {"relaxation_and_ground_state": ["The learned potential PET-MAD, first guess at the structure, which DFT may not use (12 atoms): 14 s on 4 vCPUs (AMD EPYC).", "r²SCAN+rVV10 single point (12 atoms, 36 k-points, spin-polarised): 25 s on 4 vCPUs (AMD EPYC).", "r²SCAN+rVV10 single point, 4 runs (12 atoms): from 8 s (108 k-points, light settings) to 15 s (288 k-points) on 16 vCPUs (AMD EPYC), summing to 49 s.", "r²SCAN+rVV10 relaxation (12 atoms, 135 k-points, 5 steps): 19 s on 16 vCPUs (AMD EPYC).", "r²SCAN+rVV10 single point with band energies (12 atoms, 162 k-points, bands at 204 k-points): 21 s on 16 vCPUs (AMD EPYC).", "Together these used 26 vCPU-minutes."]}}